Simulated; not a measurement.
{"formula": "CaNb2F11", "space_group": "Ibam", "property": "magnetic ground state among collinear orders", "method": {"name": "r²SCAN", "program": "dft", "known_error": "On oxides and halides that come out as metals without a U in our tests, it told rightly whether a magnet has a net moment or is an antiferromagnet in 25 of 44, and gave moments to 32 of 38 that have no magnetic order. Its competing phases and elements may have used one too. Put on one zero, their energies agreed within 0.13 meV per atom in nine of ten, but about one magnetic run in fifty ended in another state."}, "notes": ["The moments are spins alone, and a site's is that within a sphere whose radius is about 0.4 of its atom's shortest bond.", "The polarisation is averaged over about 0.1 eV.", "Without a U, r²SCAN can turn an insulating oxide or halide with moments into a metal.", "r²SCAN can give a metal moments that are too large, or that the real one lacks, and can choose the wrong order."], "caution": "Some of these results are doubtful; see the notes after them.", "structure": {"cell": {"a": 7.649, "b": 9.839, "c": 10.565}, "sites": [["Ca", "4a", 0, 0, 0.25], ["Nb", "8j", 0.1352, 0.3191, 0], ["F", "4d", 0.5, 0, 0], ["F", "8j", 0.1323, 0.7163, 0], ["F", "16k", 0.0985, 0.1869, 0.134], ["F", "16k", 0.2402, 0.0756, 0.373]], "relaxed_in": "r²SCAN", "starting_structure": "a calculated one from the Alexandria database"}, "values": {"magnetic_order": "ferromagnetic", "kind_of_order_is_decided_in_this_method": false, "net_moment_μB_per_formula_unit": 1.0, "magnetisation_T": 0.059, "site_moments_μB": {"Nb": 0.24}, "spin_polarisation_at_fermi_level_percent": 100, "whole_band_gap_of_the_insulating_spin_eV": 5.56, "list_of_orders": [{"order": "parallel spins", "energy_meV_per_magnetic_atom": 0}, {"order": "spins opposed in none of the Nb–Nb pairs at 4.06 Å, none at 4.12 Å and all at 5.67 Å", "energy_meV_per_magnetic_atom": 0.1}, {"order": "spins opposed in all of the Nb–Nb pairs at 4.06 Å, none at 4.12 Å and none at 5.67 Å", "energy_meV_per_magnetic_atom": 10.1}, {"order": "spins opposed in all of the Nb–Nb pairs at 4.06 Å, none at 4.12 Å and all at 5.67 Å", "energy_meV_per_magnetic_atom": 10.1}, {"order": "spins opposed in all of the Nb–Nb pairs at 4.06 Å, all at 4.12 Å and none at 5.67 Å", "energy_meV_per_magnetic_atom": 66}]}, "ground_state": {"method": "r²SCAN", "program": "dft", "energy_above_hull_meV_per_atom": 15}, "notes_on_the_results": {"notes": ["By their coarse meshes of k-points, the list's energies can be several meV off.", "The magnetic order is undecided, since the lowest states are too close to rank with confidence. One of them has opposed spins and no net moment, and the values are for another. The pairs that F bridges at over 140° are Nb–F–Nb at 4.06 Å (160°) and 4.12 Å (180°).", "This is the lowest state found from ten collinear starts. The list's distances and energies, per Nb, are from rougher runs with fewer k-points, on the structure relaxed from parallel spins. With the full k-points, and relaxed only where that promised a gain, the best other state lies 0.1 meV per Nb higher. The list leaves out further states, from +25 up.", "It is a half-metal, with its gap in the minority spin."]}}